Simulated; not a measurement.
{"material": "Zn0.67Mg0.33O with S on 4.17% of the anion sites, stress-free", "series": ["Zn0.67Mg0.33O with n S on anion sites, in a cell of 48 formula units, stress-free: the number n changes"], "method": "Plane-wave PAW DFT in our DFT code, with static nuclei, in a neutral periodic cell of 48 formula units, Zn32Mg16O46S2. Structures were searched with the learned potential PET-MAD, which also proposed the steps, and relaxed on r²SCAN+rVV10's forces at the k-point (¼, ¼, ¼). Values in r²SCAN, PBEsol and LDA are each relaxed again in that functional, on its own lattice, and HSE06's are single points on the r²SCAN+rVV10 structures. Energies, gaps and charges are taken on four k-points that include Γ, after a search for lower electronic states, which also tries spin in the main method, and in the others if the gap is narrow. A gap is between the last filled and the first empty level there, a defect's included. The smooth cutoff is centred at 570 eV, or 510 eV in HSE06. The cell's size and c/a are free, and it keeps its hexagonal shape. The cations are in one fixed quasi-random arrangement. Coordinations are Hoppe's effective ones, with their weighted bond lengths. The dopants' and vacancies' sites aren't searched again in the reversed state, so it can differ in energy. Uniform reversal is a climbing elastic band on which the columns of atoms along c are held in step. The atoms are otherwise free. A barrier is its top over the starting state. That top wasn't tested for a second unstable direction, so a lower way may lie beside it. The polarisation is half the charge that a reversal moves along c, by Berry phases. Those phases, and the images' and the reversed state's energies, are at (¼, ¼, ¼). The steepest slope is the field along c at which the band's own path would run downhill throughout. Nothing is relaxed in a field, so it only estimates the intrinsic coercive field. Real films switch by nuclei and moving walls, at lower fields. The free path holds no atoms, and its barrier depends on the cell's size. It was searched with PET-MAD, on which its way between the saddles rests. The other methods have only the saddle that is highest in the main one.", "known_errors": ["The checks against measurements give mean differences, for r²SCAN+rVV10 unless another method is named. Our marks were set beforehand. A value's is in brackets, and changes between compositions or stresses have to be within 50% of their size, with 80% going the right way.", "The polarisation, against the remanent one of AlScN, AlBN, AlYN, AlGdN, GaScN and ZnMgO films: 7% off on 15 values (mark 10%); the changes are 37% off; 6 of 6 go the right way. This met our marks.", "The steepest slope of a uniform reversal's energy against its polarisation, in stress-free cells, against alloy films' coercive fields: 4.0 times as large on 9 values (mark 50%). This missed our marks. In clamped AlScN it's 6 times. Films switch by nuclei and moving walls.", "That slope's relative changes, against those of coercive fields: the changes are 39% off; 12 of 14 go the right way. This met our marks.", "Barriers have no measured values. Other dopants weren't checked, nor the effects of vacancies.", "VASP's r²SCAN+rVV10 differs by 1% on 6 barriers (of 228 meV per formula unit on average).", "In undoped crystals, on 24 barriers (of 409 meV per formula unit on average), the differences from the RPA are 3% for r²SCAN+rVV10, 4% for r²SCAN, 8% for PBEsol, 4% for LDA and 2% for HSE06.", "The free path is searched twice, the second time harder, and the lower sound one is kept. ", "Our DFT code warns that the Berry phases' mesh is coarse, but 2×2×4 k-points changed 7 polarisations by 0.2% at most.", "Another quasi-random arrangement of the dopants changed 12 uniform barriers by 4% on average, and 19 meV per formula unit at most."], "starting_state": {"r²SCAN+rVV10": {"a_A": 3.262, "c_A": 5.194, "c_over_a": 1.592, "mean_u": 0.3832, "least_and_most_buckling_of_a_column_A": [0.46, 0.63], "volume_per_cation_site_A3": 23.93, "by_element": {"Zn": {"coordination": 3.9, "bond_A": 1.981, "bader_charge_e": 1.26}, "Mg": {"coordination": 4.0, "bond_A": 1.968, "bader_charge_e": 1.74}, "O": {"coordination": 4.0, "bond_A": 1.972, "bader_charge_e": -1.43}, "S": {"coordination": 4.0, "bond_A": 2.252, "bader_charge_e": -1.02}}}, "gap_eV": {"r²SCAN+rVV10": 1.97, "HSE06": 3.12}}, "uniform_reversal": {"by the layered hexagonal structure": {"motion": "Each buckled layer flattens, and buckles the other way.", "barrier_meV_per_formula_unit": {"r²SCAN+rVV10": 69.1, "r²SCAN": 78.8, "PBEsol": 77.5, "LDA": 74.7, "HSE06": 89.9}, "polarisation_uC_per_cm2": {"r²SCAN+rVV10": 80.6, "r²SCAN": 80.5, "PBEsol": 80.8, "LDA": 82.9}, "steepest_slope_as_a_field_there_and_back_MV_per_cm": {"r²SCAN+rVV10": [12.2, 11.4], "r²SCAN": [13.6, 12.5], "PBEsol": [12.6, 11.8], "LDA": [12.9, 11.9]}, "reversed_state's_energy_meV_per_formula_unit": {"r²SCAN+rVV10": 8.2, "r²SCAN": 8.2, "PBEsol": 9.0, "LDA": 9.3}, "r²SCAN+rVV10": {"anions'_mean_travel_against_the_cations_A": 1.207, "effective_charge_of_an_anion_over_that_travel_e": -1.99, "images": {"charge_switched_uC_per_cm2": [0.0, 6.2, 14.2, 24.6, 38.5, 56.6, 77.6, 95.9, 117.2, 133.6, 145.9, 154.9, 161.2], "energy_meV_per_formula_unit": [0.0, 5.8, 19.8, 37.8, 55.2, 66.5, 68.7, 69.3, 63.2, 47.4, 28.6, 13.7, 8.2], "largest_force_left_eV_per_A": 0.04}}, "top": {"r²SCAN+rVV10": {"a_A": 3.444, "c_A": 4.463, "c_over_a": 1.296, "mean_u": 0.519, "least_and_most_buckling_of_a_column_A": [-0.09, -0.02], "volume_per_cation_site_A3": 22.92, "by_element": {"Zn": {"coordination": 4.2, "bond_A": 2.024, "bader_charge_e": 1.28}, "Mg": {"coordination": 4.6, "bond_A": 2.027, "bader_charge_e": 1.74}, "O": {"coordination": 4.4, "bond_A": 2.021, "bader_charge_e": -1.45}, "S": {"coordination": 4.8, "bond_A": 2.281, "bader_charge_e": -1.06}}}, "gap_eV": {"r²SCAN+rVV10": 1.82, "HSE06": 2.93}}}}, "lowest_free_path_found": {"search": "PET-MAD relaxed 10 paths, towards 1 reversed state. The one that was kept, by its r²SCAN+rVV10 top, began as the route by the layered hexagonal structure, taken by single columns. It has 18 high summits in PET-MAD, of which r²SCAN+rVV10 refined 1.", "barrier_meV_per_formula_unit": {"r²SCAN+rVV10": 60.2, "r²SCAN": 55.8, "PBEsol": 53.6, "LDA": 59.0, "HSE06": 50.7}, "r²SCAN+rVV10": {"barrier_eV_per_cell": 2.89, "barrier_over_the_lowest_uniform_one": 0.87, "columns_at_the_top": {"under a fifth of the way": 13, "on their way": 1, "over four fifths of the way": 10}}, "top": {"r²SCAN+rVV10": {"a_A": 3.291, "c_A": 5.202, "c_over_a": 1.581, "mean_u": 0.4839, "least_and_most_buckling_of_a_column_A": [-0.62, 0.63], "volume_per_cation_site_A3": 24.39, "by_element": {"Zn": {"coordination": 3.9, "bond_A": 1.978, "bader_charge_e": 1.26}, "Mg": {"coordination": 3.9, "bond_A": 1.965, "bader_charge_e": 1.74}, "O": {"coordination": 3.9, "bond_A": 1.97, "bader_charge_e": -1.44}, "S": {"coordination": 4.0, "bond_A": 2.252, "bader_charge_e": -1.02}}}, "gap_eV": {"r²SCAN+rVV10": 2.0, "HSE06": 3.19}}}, "changes": {"from": "ZnO with Mg on 33.3% of the cation sites, stress-free", "the barrier to uniform reversal by the layered hexagonal structure, in meV per formula unit": {"r²SCAN+rVV10": 17.9, "r²SCAN": 19.0, "PBEsol": 18.2, "LDA": 18.3, "HSE06": 19.9, "methods_agree_on_the_sign": "yes"}, "the barrier on the lowest free path found, in meV per formula unit": {"r²SCAN+rVV10": 9.1, "r²SCAN": -4.0, "PBEsol": -5.7, "LDA": 2.7, "HSE06": -19.3, "methods_agree_on_the_sign": "no", "note": "The two paths differ in kind, as only one has its rows in step at its top."}, "the polarisation that reverses by the layered hexagonal structure, in μC/cm²": {"r²SCAN+rVV10": -1.9, "r²SCAN": -1.7, "PBEsol": -1.8, "LDA": -2.0, "methods_agree_on_the_sign": "yes"}}, "r²SCAN+rVV10_structure_at_the_top_by_the_layered_hexagonal_structure": {"cell_A": [[10.331, 0.0, 0.0], [0.0, 11.929, 0.0], [0.0, 0.0, 8.926]], "fractional_positions": {"Zn": "0.0038 0.0035 0.9706; 0.1702 0.2521 0.9675; 0.0010 0.1696 0.2101; 0.0202 0.0120 0.4612; 0.1722 0.2487 0.4638; 0.0008 0.1700 0.7217; 0.1866 0.4063 0.7079; 0.0025 0.6690 0.2164; 0.1684 0.9177 0.2120; 0.0014 0.4958 0.4509; 0.9975 0.6864 0.7133; 0.1663 0.9208 0.7189; 0.3337 0.1649 0.2097; 0.4972 0.4194 0.2094; 0.4956 0.2537 0.4620; 0.3318 0.5015 0.9633; 0.5010 0.7477 0.9631; 0.4978 0.9124 0.2117; 0.4998 0.7499 0.4679; 0.5018 0.9138 0.7198; 0.8306 0.2515 0.9656; 0.6659 0.1686 0.2120; 0.6451 0.0093 0.4578; 0.8323 0.2440 0.4650; 0.6601 0.1642 0.7188; 0.8126 0.4059 0.7076; 0.6677 0.4993 0.9688; 0.8341 0.9178 0.2046; 0.6618 0.4950 0.4619; 0.8323 0.7307 0.4565; 0.6693 0.6660 0.7165; 0.8318 0.9212 0.7371", "Mg": "0.1747 0.4142 0.2238; 0.0007 0.4984 0.9915; 0.1648 0.7510 0.9680; 0.1672 0.7540 0.4625; 0.3334 0.9977 0.9642; 0.5000 0.2515 0.9688; 0.3345 0.0012 0.4673; 0.3377 0.1647 0.7214; 0.5003 0.4156 0.7214; 0.3355 0.6678 0.2151; 0.3375 0.5029 0.4668; 0.3324 0.6682 0.7152; 0.6631 0.0016 0.9743; 0.8277 0.4123 0.2239; 0.8336 0.7468 0.9772; 0.6617 0.6643 0.2150", "O": "0.0049 0.0040 0.2147; 0.1697 0.2460 0.2241; 0.0048 0.1721 0.4806; 0.1748 0.4138 0.4580; 0.0030 0.0040 0.7372; 0.1721 0.2470 0.7270; 0.9999 0.1732 0.9708; 0.1722 0.4166 0.9927; 0.0007 0.4962 0.2253; 0.1715 0.7522 0.2258; 0.0031 0.6670 0.4634; 0.1714 0.9191 0.4748; 0.1672 0.7547 0.7247; 0.0029 0.6667 0.9860; 0.1691 0.9159 0.9759; 0.3351 0.0010 0.2264; 0.4967 0.2529 0.2149; 0.3367 0.1658 0.4839; 0.4985 0.4150 0.4858; 0.3353 0.9987 0.7254; 0.4999 0.2508 0.7360; 0.3349 0.1639 0.9674; 0.4974 0.4188 0.9651; 0.3377 0.5040 0.2343; 0.4990 0.7494 0.2287; 0.3314 0.6692 0.4780; 0.4955 0.9157 0.4768; 0.3365 0.5019 0.7159; 0.5021 0.7471 0.7217; 0.3317 0.6671 0.9721; 0.4970 0.9128 0.9745; 0.6600 0.0017 0.2099; 0.8339 0.2449 0.2302; 0.6587 0.1698 0.4727; 0.8277 0.4122 0.4583; 0.6615 0.0015 0.7426; 0.8274 0.2451 0.7201; 0.6664 0.1693 0.9779; 0.8306 0.4148 0.9921; 0.6618 0.4983 0.2246; 0.8295 0.7463 0.2108; 0.6646 0.6609 0.4687; 0.6635 0.5008 0.7260; 0.8296 0.7517 0.7428; 0.6638 0.6646 0.9826; 0.8334 0.9177 0.9792", "S": "0.9995 0.4982 0.7222; 0.8329 0.9179 0.4775"}}, "run_times": ["one route's r²SCAN+rVV10 relaxations and elastic bands in our DFT code, with starts and steps from PET-MAD (96 atoms): 649 s on 8 vCPUs (AMD EPYC 9755).", "a search for paths with PET-MAD, and its r²SCAN+rVV10 saddles in our DFT code, 2 runs (96 atoms): 1,952 to 5,896 s each on 16 vCPUs (AMD EPYC 9755, Intel Xeon 6975P-C).", "r²SCAN+rVV10 single points in our DFT code, with a search for lower electronic states and Bader charges (96 atoms): 741 s on 8 vCPUs (AMD EPYC 9755).", "the phases, bands and saddle relaxed again in r²SCAN, in our DFT code, with steps from PET-MAD (96 atoms): 574 s on 8 vCPUs (AMD EPYC 9755).", "r²SCAN single points in our DFT code, with a search for lower electronic states (96 atoms): 198 s on 8 vCPUs (AMD EPYC 9755).", "the phases, bands and saddle relaxed again in PBEsol, in our DFT code, with steps from PET-MAD (96 atoms): 436 s on 8 vCPUs (AMD EPYC 9755).", "PBEsol single points in our DFT code, with a search for lower electronic states (96 atoms): 107 s on 8 vCPUs (AMD EPYC 9755).", "the phases, bands and saddle relaxed again in LDA, in our DFT code, with steps from PET-MAD (96 atoms): 501 s on 8 vCPUs (AMD EPYC 9755).", "LDA single points in our DFT code, with a search for lower electronic states (96 atoms): 149 s on 8 vCPUs (AMD EPYC 9755).", "HSE06 single points in our DFT code, with a search for lower electronic states (96 atoms): 43 s on one H100.", "r²SCAN+rVV10 single points in our DFT code, with a search for lower electronic states and Berry phases (96 atoms): 191 s on 8 vCPUs (AMD EPYC 9755).", "r²SCAN single points in our DFT code, with a search for lower electronic states and Berry phases (96 atoms): 197 s on 8 vCPUs (AMD EPYC 9755).", "PBEsol single points in our DFT code, with a search for lower electronic states and Berry phases (96 atoms): 194 s on 8 vCPUs (AMD EPYC 9755).", "LDA single points in our DFT code, with a search for lower electronic states and Berry phases (96 atoms): 144 s on 8 vCPUs (AMD EPYC 9755)."]}